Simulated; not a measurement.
{"formula": "DyPtSb", "space_group": "F-43m", "property": "point defect", "of": {"defect": "Ge on Sb's site"}, "method": {"name": "r²SCAN supercell at one k-point, searched from several starting structures in PBEsol, corrected for its size, and set against HSE06's band edges", "program": "VASP 6.6.1, with our DFT code for the band edges and the permittivity, and pydefect 0.10.1 for the correction", "known_error": "Twenty-four acceptors' levels were 0.26 eV from measured ones on average, and mostly too deep; formation energies were 0.5 eV off for Schottky and Frenkel pairs, nearly all in halides, and a like calculation of neutral oxygen vacancies was 0.8 eV off."}, "notes": ["Charges from +1 to −1 were calculated, in a supercell of 48 atoms whose images lie 11.4 Å apart. There, at one mean-value k-point, away from Γ, VASP relaxed eight defect structures with PBEsol, and then, with r²SCAN, the best at each charge that the defect held. A relaxation stops, often at its first step in the second functional, once it is predicted to gain under 4 meV more in the first or 8 meV in the second, and that gain is counted. One that runs out of steps may have up to 50 meV left. The size correction (after Kumagai and Oba) uses a static permittivity of 19.4. Across a direct gap of only 0.44 eV that permittivity may be too large, and so the correction too small.", "This method can miss carriers that trap themselves on low-spin Co in its oxides, so it may miss one on Pt here, and a shallow level may in truth be deep.", "Only the nearest neighbours are listed, so longer bonds may be left out.", "The remaining notes are on the crystal's structure and ground state.", "Dy is calculated as trivalent, with its 4f electrons held in the core, so their moment and levels are left out. Its PAW file is pslibrary's, regenerated with an added f projector that was set by agreement with VASP.", "The ground state's band edges weren't searched for again with spin–orbit coupling, so its gap with that may be too wide. The ground state's two gaps alone don't show whether spin–orbit coupling has inverted the bands.", "With spin–orbit coupling a gap in r²SCAN is usually too narrow, unless the bands are inverted, so it needn't be nearer the real one than the gap without.", "The ground state's values with spin–orbit coupling are our DFT code's without it, plus the changes that VASP finds in r²SCAN, since our DFT code can't add it with our PAW files that hold 4f electrons in the core."], "caution": "The crystal's structure or ground state is in some doubt; see the notes after the results.", "structure": {"cell": {"a": 6.568}, "sites": [["Dy", "4a", 0, 0, 0], ["Pt", "4c", 0.25, 0.25, 0.25], ["Sb", "4b", 0.5, 0.5, 0.5]], "relaxed_in": "r²SCAN", "starting_structure": "a calculated one from the Materials Project"}, "values": {"host_band_gap_eV": 0.77, "stable_charges": [0, -1], "transition_levels": [{"charges": "0/-1", "above_valence_band_eV": 0.01, "below_conduction_band_eV": 0.76, "kind": "shallow acceptor"}], "formation_energy_with_fermi_level_at_valence_band_top_eV": {"0": 0.49, "-1": 0.51}, "formation_energy_with_fermi_level_in_mid_gap_eV": 0.12, "growth_for_these_energies": {"favours_the_defect": "most", "chemical_potentials_from_elements_at_0_K_eV": {"Ge": 0.0, "Sb": -0.41}, "in_equilibrium_with": ["solid DyPtGe from the Materials Project"]}}, "ground_state": {"method": "r²SCAN", "program": "our DFT code", "energy_above_hull_meV_per_atom": 0, "magnetic_order_without_4f_moments": "none"}, "notes_on_the_results": {"notes": ["Aligned by the mean electrostatic potential, HSE06's valence-band top lies 0.14 eV below r²SCAN's, and its conduction-band bottom 0.22 eV above r²SCAN's, whose gap is 0.42 eV with the supercell's settings. These values leave out spin–orbit coupling, which narrows the ground state's gap by 0.24 eV. The 4f electrons of Dy are held in the core, so any band edge, level or trapping that they would bring is left out. Unless it is said below, a deep level stays put while those edges move, so its depth changes by that edge's shift.", "The level (0/−1) is shallow: no deeper state of its hole was found by a search that began in PBEsol, and a hydrogen-like model with a calculated band mass of 0.32 free-electron masses binds it by roughly 0.012 eV.", "At a charge of −1, it has 4 Pt at 2.80 Å and 6 Dy at 3.23 Å, where Sb had 4 Pt at 2.84 Å and 6 Dy at 3.28 Å.", "With the Fermi level less than 0.27 eV below the conduction-band bottom its energy is below zero, so it would form until it had pushed the Fermi level back.", "The remaining notes are on the crystal's structure and ground state.", "Without spin–orbit coupling, a narrow gap in r²SCAN of a compound of Sb, Te, Hg or Tl can be too wide as well as too narrow."]}, "run_times": {"this_property": ["Our DFT code, r²SCAN single point (3 atoms, 5×5×5 k-mesh): 4 s on 4 vCPUs (AMD EPYC).", "Our DFT code, HSE06 single point (3 atoms, 6×6×6 k-mesh): 10 s on 16 vCPUs (AMD EPYC).", "Our DFT code, r²SCAN single point with band energies (3 atoms, 7×7×7 k-mesh, bands at 4 k-points): 5 s on 4 vCPUs (AMD EPYC).", "Our DFT code, r²SCAN DFPT Γ-point phonons, permittivity and Born charges with their ground state (3 atoms, 8×8×8 k-mesh, 10×10×10 non-uniform k-mesh for the field's response in a reduced basis): 2.3 min on 4 vCPUs (AMD EPYC).", "pydefect, finite-size charge corrections, 7 runs: 2 s each on 4 vCPUs (AMD EPYC), summing to 14 s.", "Its runs, timed or not, include those on the perfect crystal, and any on an element, but not those behind its hull of competing phases."]}}